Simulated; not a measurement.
{"formula": "ZnInGaTe2Se2", "space_group": "C2", "property": "Bader charges", "method": {"name": "r²SCAN+rVV10, with Bader's analysis of the density", "program": "our DFT code", "known_error": "In our tests on over 100 crystals, our DFT code's and VASP's mean charges of an element differed by 0.01 e in the median, and by about 0.3 e at most, in perchlorates, where our DFT code's match a calculation with all the electrons."}, "notes": ["A Bader charge is not an oxidation state: in a salt it's usually smaller, and in an alloy it also counts how the atoms share the space.", "Our own script averages the atoms' charges, and gives any maximum of the density on a bond between two like atoms of a non-metal or metalloid to those atoms.", "The values leave out spin–orbit coupling.", "The remaining notes are on the crystal's structure and ground state.", "The gap in r²SCAN+rVV10 is typically 20 to 30% too narrow, by our tests.", "With spin–orbit coupling a gap in r²SCAN+rVV10 is usually too narrow, so it needn't be nearer the real one than the gap without."], "values": {"mean_charges_e": {"Zn": 0.69, "In": 0.97, "Ga": 0.88, "Te": -0.5, "Se": -0.77}, "mean_basin_volumes_Å3": {"Zn": 16.1, "In": 22.5, "Ga": 16.2, "Te": 39.7, "Se": 33.5}}, "structure": {"cell": {"a": 8.259, "b": 11.351, "c": 5.954, "beta": 133.82}, "sites": [["Zn", "2a", 0, 0, 0], ["In", "2a", 0, 0.503, 0], ["Ga", "2b", 0, 0.7655, 0.5], ["Te", "4c", 0.2184, 0.1463, 0.4764], ["Se", "4c", 0.2372, 0.8701, 0.9943]], "relaxed_in": "r²SCAN+rVV10", "starting_structure": "a calculated one from the Open Quantum Materials Database"}, "ground_state": {"method": "r²SCAN+rVV10", "program": "our DFT code", "energy_above_hull_meV_per_atom": 28, "magnetic_order": "none"}, "run_times": {"this_property": ["Our DFT code, r²SCAN+rVV10 single point with Bader charges (7 atoms, 200 k-points): 40 s on 4 vCPUs (AMD EPYC)."]}}